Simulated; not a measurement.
{"formula": "NaGaWO5", "space_group": "C2/c", "property": "spin–orbit splittings at the band edges", "method": {"name": "r²SCAN with spin–orbit coupling", "program": "dft", "known_error": "In our tests on 11 semiconductors with no atom heavier than tellurium, r²SCAN's split-off energies were typically 5% under the measured ones (in Carrier and Wei, arXiv:cond-mat/0403409), while its gaps are usually too narrow, and its spin splittings have had only one test against measurement (Sakano et al., arXiv:1205.3005)."}, "notes": ["The bands, and so the gap, were made self-consistent with spin–orbit coupling, with no atom moved.", "The crystal has an inversion, which with time reversal keeps every level twofold, so no band's spins are split.", "The remaining notes are on the crystal's structure and ground state.", "The gap in r²SCAN is typically 20 to 30% too narrow, by our tests."], "structure": {"cell": {"a": 6.8, "b": 8.988, "c": 7.375, "beta": 114.93}, "sites": [["Na", "4e", 0, 0.3269, 0.25], ["Ga", "4e", 0, 0.6867, 0.25], ["W", "4a", 0, 0, 0], ["O", "4e", 0, 0.06, 0.25], ["O", "8f", 0.0975, 0.1953, 0.6031], ["O", "8f", 0.2078, 0.4408, 0.9133]], "relaxed_in": "r²SCAN", "starting_structure": "a calculated one from the Alexandria database"}, "values": {"r²SCAN_gap_without_the_coupling_eV": 2.9, "r²SCAN_gap_with_the_coupling_eV": 2.83, "valence_top_at": "Γ", "conduction_bottom_at": "Γ", "valence_spin_splitting_meV": 0, "valence_spin_splitting_coefficient_α_eV_Å": 0, "conduction_spin_splitting_meV": 0, "conduction_spin_splitting_coefficient_α_eV_Å": 0}, "ground_state": {"method": "r²SCAN", "program": "dft", "energy_above_hull_meV_per_atom": 36, "magnetic_order": "none"}, "notes_on_the_results": {"notes": ["Without the coupling, neither edge is a threefold level that lies clear of the other bands, so no split-off energy is given."]}, "run_times": {"this_property": ["r²SCAN+SOC single point with band energies (16 atoms, 48 k-points, with a search for the band edges over many further k-points): 11 s on 16 vCPUs (AMD EPYC)."]}}